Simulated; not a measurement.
{"formula": "La6MgSn2S14", "space_group": "P3", "property": "Seebeck coefficient against doping and temperature", "of": {"carriers": "holes"}, "method": {"name": "Boltzmann equation at a constant relaxation time, on r²SCAN's bands with spin–orbit coupling", "program": "The DFT code and BoltzTraP2 26.3.1", "known_error": "In our only tests with gaps over 1 eV in r²SCAN, on three oxides and TiCoSb, whose gaps reach 2.2 eV, it fell short of all 14 measured coefficients, typically by a third. Our checks add no k-points between the lines that a note describes, so a value can occasionally be off by several times what they show, above all where many bands cross near an edge, as in a supercell."}, "notes": ["Each mass is that of one parabolic band with as many holes and the same conductivity or Seebeck coefficient.", "The values without an axis are for grains of all orientations side by side.", "While one sign of carrier conducts, the coefficient depends on how the relaxation time changes with energy, and not on its length. The second set of values has scattering in proportion to the density of states, which in doped crystals missed measurements by more, nearly always falling short, and sometimes had the wrong sign.", "Doping only moves the Fermi level in the static crystal's bands, which is crude at 10²¹ per cm³. Phonon drag and polarons are left out, and whether the crystal can be so doped or so heated isn't calculated.", "The remaining notes are on the crystal's structure and ground state.", "The gap in r²SCAN is typically 20 to 30% too narrow, by our tests."], "values": {"net_doping_per_cm3": [1e+18, 1e+19, 1e+20, 1e+21], "seebeck_coefficient_microvolt_per_K": {"300 K": [481, 288, 129, 45], "600 K": [608, 411, 227, 93], "900 K": [686, 488, 296, 133]}, "seebeck_coefficient_with_scattering_by_density_of_states_microvolt_per_K": {"300 K": [411, 217, 55, -21], "600 K": [516, 319, 133, -1], "900 K": [588, 390, 197, 35]}, "seebeck_coefficient_by_axis_microvolt_per_K": {"a": {"300 K": [504, 311, 151, 40], "600 K": [627, 430, 242, 90], "900 K": [694, 496, 302, 130]}, "c": {"300 K": [469, 275, 114, 49], "600 K": [594, 398, 216, 96], "900 K": [679, 482, 290, 136]}}, "conductivity_over_relaxation_time_1e18_per_ohm_m_s": {"300 K": [0.032, 0.31, 2.5, 13], "600 K": [0.021, 0.2, 1.8, 11], "900 K": [0.014, 0.14, 1.3, 9.1]}, "conductivity_over_relaxation_time_by_axis_1e18_per_ohm_m_s": {"a": {"300 K": [0.017, 0.16, 1.5, 9.9], "600 K": [0.013, 0.13, 1.2, 8.0], "900 K": [0.0091, 0.091, 0.87, 6.4]}, "c": {"300 K": [0.063, 0.61, 4.6, 20], "600 K": [0.036, 0.36, 3.1, 17], "900 K": [0.023, 0.23, 2.1, 15]}}, "fermi_level_below_the_valence_band_top_eV": {"300 K": [-0.08, -0.02, 0.06, 0.21], "600 K": [-0.24, -0.12, 0.01, 0.18], "900 K": [-0.43, -0.25, -0.07, 0.14]}, "conductivity_mass_in_electron_masses": {"300 K": [0.88, 0.9, 1.1, 2.1], "600 K": [1.4, 1.4, 1.5, 2.5], "900 K": [2.1, 2.1, 2.2, 3.1]}, "seebeck_mass_in_electron_masses": {"300 K": [0.91, 0.92, 1.1, 1.5], "600 K": [1.2, 1.2, 1.3, 1.6], "900 K": [1.5, 1.5, 1.5, 1.7]}, "highest_power_factor_over_relaxation_time_1e10_W_per_m_K2_s": {"300 K": 4.4, "600 K": 11, "900 K": 17}, "doping_at_that_power_factor_per_cm3": {"300 K": 3e+20, "600 K": 3e+20, "900 K": 6e+20}, "seebeck_coefficient_at_that_power_factor_microvolt_per_K": {"300 K": 91, "600 K": 148, "900 K": 166}, "with_a_coefficient_of_at_least_100_microvolt_per_K": {"highest_power_factor_over_relaxation_time_1e10_W_per_m_K2_s": {"300 K": 4.3}, "doping_at_that_power_factor_per_cm3": {"300 K": 2e+20}, "seebeck_coefficient_at_that_power_factor_microvolt_per_K": {"300 K": 101}}, "gap_of_these_bands_eV": 2.42}, "structure": {"cell": {"a": 10.38, "c": 6.04}, "sites": [["La", "3d", 0.1323, 0.3577, 0], ["La", "3d", 0.356, 0.2226, 0.4949], ["Mg", "1a", 0, 0, 0.7741], ["Sn", "1b", "1/3", "2/3", 0.4249], ["Sn", "1c", "2/3", "1/3", 0.9164], ["S", "1b", "1/3", "2/3", 0.8137], ["S", "1c", "2/3", "1/3", 0.3061], ["S", "3d", 0.0928, 0.5782, 0.2589], ["S", "3d", 0.0944, 0.2452, 0.5405], ["S", "3d", 0.2456, 0.1537, 0.0111], ["S", "3d", 0.5164, 0.0923, 0.7523]], "relaxed_in": "r²SCAN", "starting_structure": "a guess, made by putting other elements into another crystal's structure, and relaxing or resizing it with learned potentials"}, "ground_state": {"method": "r²SCAN", "program": "dft", "energy_above_hull_meV_per_atom": 0, "magnetic_order": "none"}, "notes_on_the_results": {"notes": ["The bands have a gap of 2.42 eV, against a gap of 2.44 eV without spin–orbit coupling. r²SCAN puts empty f bands too low and filled ones too high, so these results would be unreliable if the narrow f bands of La lay near a band edge, which this calculation doesn't tell.", "Within 0.3 eV of their top, the valence bands have maxima at Γ (one valley), at Γ (one valley, 0.10 eV lower) and at Γ (one valley, 0.22 eV lower).", "The sums count the calculated bands' states within 1.2 eV of the band edges, with BoltzTraP2's limit on the Fermi function's argument (fd._FD_XMAX) set to 60. For the second set, our script finds the mean squared velocity at each energy in bins of 0.005 meV, on up to eight randomly shifted k-meshes.", "BoltzTraP2 interpolated the bands from 1,502 k-points that symmetry leaves distinct, and misses further points near the edges by about 1 meV. The crystal's lattice planes lie up to 9.0 Å apart, so each k-point near a band edge was put on a line of 16 across the zone, at right angles to those planes. As a check, the sums were repeated with lines of half as many, with other random shifts. That changes the given tables of Seebeck coefficients and conductivities by 1% or less, with a coefficient's size taken as at least 86 μV/K and at most 500.", "The highest power factor is sought among the dopings of 10¹⁷ to 10²¹ per cm³ that give the coefficient the carriers' own sign, and leave the Fermi level within 0.5 eV of the gap. At 300 K its coefficient is under 100 μV/K in size, so the carriers' own conduction of heat would leave a poor thermoelectric."]}, "run_times": {"this_property": ["r²SCAN+SOC single point with band energies, 3 runs (23 atoms, 24 k-points): from 87 s (bands at 16 k-points) to 5.5 min (bands at 122 k-points) on 16 vCPUs (Intel Xeon), summing to 11 min.", "r²SCAN+SOC single point with band energies, 8 runs (23 atoms, 24 k-points): from 6.5 min to 19 min (both of those: bands at 166 k-points) on 16 vCPUs (Intel Xeon), summing to 1.7 h.", "BoltzTraP2, band interpolation and Boltzmann transport, 2 runs (23 atoms, 70 bands): 45 s (558 irreducible k-points) and 69 s (1,502 irreducible k-points) on 4 vCPUs (AMD EPYC).", "BoltzTraP2, band interpolation and search for valleys (23 atoms, 70 bands, 181 irreducible k-points): 2 s on 4 vCPUs (AMD EPYC).", "Together these used 30 vCPU-hours."]}}